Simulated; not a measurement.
{"formula": "W2MoSe6", "space_group": "P-6m2", "property": "orbital make-up of the electronic states", "method": {"name": "r²SCAN+rVV10, with Löwdin's projections of the states", "program": "our DFT code", "known_error": "In our tests on 61 crystals, our DFT code and VASP agreed within 0.05 eV on a centre and 1 point on a share nine times in ten, but another choice of orbitals often changes a share by 10 to 60% of itself, and typically moves a centre by 0.1 eV, or by 0.3 for an early metal's d and 0.7 for a metal's p."}, "notes": ["Our DFT code projects the states on free atoms' orbitals, made orthogonal by Löwdin's method, and our own script averages over energy, so counts and shares are approximate.", "A shell's centre is the mean energy of the middle 80% of its filled states, over all its element's atoms, and its marks are the means around their 10% and 90% points. Its count includes its share of the bonds, so a formally empty shell has one too.", "Energies are from the valence-band top, and states are counted down to −17 eV. A shell may have gaps between its marks, so its centre is a mean and needn't be a level. Weight in a distant band can pull a mark far out, and the centre too.", "The shares of the highest filled and the lowest empty state are means over any states that are degenerate with them. Those within 0.3 eV can differ, since a flatter band nearby can outweigh that state.", "The rest of the states lies in shells that aren't named, such as most elements' outer s, or in no orbital, as between the atoms. Most metals' empty p shells aren't projected on, so their neighbours' counts and shares take in part of that weight.", "These states are calculated without spin–orbit coupling, which would split Se 4p and W 5d.", "The remaining notes are on the crystal's structure and ground state.", "The gap in r²SCAN+rVV10 is typically 20 to 30% too narrow, by our tests."], "structure": {"cell": {"a": 3.301, "c": 20.302}, "sites": [["W", "2g", 0, 0, 0.3232], ["Mo", "1c", "1/3", "2/3", 0], ["Se", "2g", 0, 0, 0.0817], ["Se", "2h", "1/3", "2/3", 0.2412], ["Se", "2h", "1/3", "2/3", 0.4052]], "relaxed_in": "r²SCAN+rVV10", "starting_structure": "a calculated one from the Alexandria database"}, "values": {"filled_shells": {"W 5d": {"electrons_per_atom": 5.0, "centre_eV": -3.11, "lower_mark_eV": null, "upper_mark_eV": -0.8}, "Mo 4d": {"electrons_per_atom": 5.2, "centre_eV": -3.01, "lower_mark_eV": null, "upper_mark_eV": -0.9}, "Se 4p": {"electrons_per_atom": 4.2, "centre_eV": -3.61, "lower_mark_eV": -6.0, "upper_mark_eV": -1.5}}, "shares_within_0.3_eV_of_the_valence_band_top_percent": {"W 5d": 52, "Se 4p": 28, "Mo 4d": 15, "the rest": 6}, "shares_within_0.3_eV_of_the_conduction_band_bottom_percent": {"Mo 4d": 50, "Se 4p": 30, "W 5d": 14, "the rest": 6}, "shares_of_the_highest_filled_state_percent": {"W 5d": 42, "Se 4p": 28, "Mo 4d": 24, "the rest": 7}, "shares_of_the_lowest_empty_state_percent": {"Se 4p": 36, "Mo 4d": 34, "W 5d": 23, "the rest": 7}}, "ground_state": {"method": "r²SCAN+rVV10", "program": "our DFT code", "energy_above_hull_meV_per_atom": 11, "magnetic_order": "none"}, "notes_on_the_results": {"notes": ["Part of W 5d lies far down, among the s bands, which pull its lower mark down to −8.1 eV, so that isn't given as a value.", "Part of Mo 4d lies far down, among the s bands, which pull its lower mark down to −7.6 eV, so that isn't given as a value.", "The remaining notes are on the crystal's structure and ground state.", "The crystal lies 11 meV per atom above another structure of this formula, one from our own calculations in space group Cmcm."]}, "run_times": {"this_property": ["Our DFT code, r²SCAN+rVV10 single point with density of states (9 atoms, 243 k-points, 1,083-point k-mesh for the density of states): 23 s on 16 vCPUs (AMD EPYC)."]}}